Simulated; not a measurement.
{"material": "amorphous SiO₂/largely crystalline HfO₂ with an oxide layer of 75% La and 25% Rb", "family": "dipole layers between amorphous silica and largely crystalline hafnia", "design": {"dopant": "Rb", "codopant": "La", "share": 75}, "added_cations_1e14_per_cm2": {"La": 5.44, "Rb": 1.81}, "method": "Learned potentials made this structure. NEP89 quenched the two films, and PET-MAD relaxed them, and then, with every mass set to 25 u, melted the middle of the stack at 5000 K, held it at 3200 K for 4.5 ps, cooled it to 1400 K in 9 ps and then to 100 K, and relaxed it. r²SCAN at 500 eV (PAW, Γ point, dipole correction) then relaxed it for up to 12 steps, towards 0.12 eV/Å. Atoms tagged 0 stayed where the potentials put them, and those tagged 2 moved as one body. The undoped stacks' and crystalline oxides' values were calculated beforehand in the DFT code, with the same PAW files. A threshold shift is the vacuum step of a blank, which is the same stack with a layer of HfO₂, less this stack's.", "check_against_measurements": "This method missed its check: for six elements, differences between mean shifts were 0.32 V off, where 0.25 was allowed and predicting no change gives 0.44. That supports a large change's direction, and not its size. The other quantities are unchecked. No measured shift was compared for Rb.", "limits": "There is no silicon channel, gate metal or fixed charge, and the layer was put at the interface by hand. The potentials have no explicit long-range electrostatics. PET-MAD's energies favour large dipoles more than r²SCAN's do, so it probably exaggerates differences between layers. The slab's free faces can set its gap. The melt's height is fixed by an assumed volume for each oxide, which the added thickness mostly repeats.", "note": "This is one small glass. Its step scatters from glass to glass by 0.6 to 1.2 V, depending on the layer, so only the mean of many is a prediction. A state's shares are as the DFT code divides it among the atoms, and another division would give other shares.", "zero_of_the_shifts": "The blank only adds HfO₂ to HfO₂, which should shift nothing, yet its vacuum step lies 0.26 ± 0.05 V from that of the stack with no layer, for an unknown cause. So the zero of these shifts is unsure by about that much, and those from the blank were mostly more negative than the measured ones.", "threshold_shift_of_all_cells_V": {"mean": -1.153, "standard_error": 0.085, "cells": 126, "mean_from_the_stack_with_no_layer": -0.885}, "r2SCAN": {"vacuum_step_hafnia_less_silica_eV": 0.601, "slab_gap_eV": 3.146, "highest_filled_state_shares": {"O": 0.86, "Si": 0.01, "Hf": 0.01, "La": 0.12, "Rb": 0.0}, "lowest_empty_state_shares": {"O": 0.62, "Si": 0.34, "Hf": 0.0, "La": 0.01, "Rb": 0.03}, "threshold_shift_V": -2.245, "largest_force_left_eV_per_angstrom": 0.168, "dopants": {"La": {"effective_coordination_number": 4.94, "oxygen_bond_angstrom": 2.415, "share_of_its_oxygens_on_Si": 0.62, "share_of_its_oxygens_on_Hf": 0.38}, "Rb": {"effective_coordination_number": 3.68, "oxygen_bond_angstrom": 2.887, "share_of_its_oxygens_on_Si": 0.78, "share_of_its_oxygens_on_Hf": 0.0}}, "Si_O_Si_bridges": 41, "oxygens_on_one_Si": 14, "O_O_bonds": 0}, "structure_from_the_learned_potentials": {"cell_angstrom": [10.5, 10.5, 29.0], "elements": "O Si Si O O Si Si O O Si O O Si O O O O O Si O O O O O O O O O Si O O Si O O O Si Si O O O Si O O O Si O O Si O O Si Si Si O Si O O O O Si O O Si Si Si O Si Si O O O O O O Hf O Hf Hf O O O O Hf Hf O Hf O O O O O O Hf Hf O O Hf Hf O O Hf O O Hf Hf O O O O Hf Hf O O Hf O O Hf O O O O O Hf O O Hf O Hf O Hf O O O O Hf O O O Hf O O O O Hf La O O O La Rb O La La O O La Rb La O O O O", "tags": "011101000001011010001111010101010000000011110111101000111001010111011001112211222121221112221211221122122221111211211122121212111222221211221121111111111111111111", "positions_angstrom": [[0.079, 10.281, 7.414], [1.405, 9.079, 16.863], [3.502, 9.203, 11.524], [3.12, 4.398, 14.103], [1.404, 2.57, 7.21], [6.852, 2.963, 8.849], [5.028, 10.358, 6.778], [2.867, 2.865, 5.1], [10.083, 4.404, 7.433], [9.795, 4.608, 5.822], [2.537, 8.238, 8.182], [7.448, 4.064, 9.716], [1.362, 2.436, 5.588], [7.107, 9.819, 11.648], [3.499, 1.926, 9.338], [9.0, 10.304, 5.254], [8.594, 7.685, 11.449], [5.268, 10.115, 8.357], [1.043, 3.939, 8.009], [8.203, 4.44, 5.471], [8.476, 9.41, 9.315], [3.844, 7.881, 10.576], [2.816, 3.095, 11.791], [1.546, 1.149, 10.914], [4.459, 1.349, 6.474], [8.743, 8.744, 14.265], [0.972, 0.906, 5.198], [4.363, 9.166, 12.842], [0.024, 10.211, 5.776], [3.798, 1.818, 13.898], [4.045, 9.175, 6.245], [2.297, 2.453, 10.401], [6.815, 3.069, 7.254], [0.403, 8.743, 5.255], [2.076, 5.134, 7.615], [9.358, 0.05, 8.466], [3.682, 5.298, 7.837], [0.218, 3.483, 5.061], [10.279, 6.094, 5.372], [7.656, 1.917, 5.135], [3.053, 6.463, 10.499], [1.509, 6.684, 9.932], [0.285, 9.32, 18.11], [1.354, 3.525, 9.558], [0.621, 7.326, 5.995], [1.886, 9.377, 11.649], [0.435, 9.225, 15.518], [4.691, 0.793, 9.429], [4.268, 10.476, 10.728], [2.228, 7.192, 5.784], [9.267, 9.009, 15.744], [4.264, 2.882, 5.946], [7.805, 0.562, 6.0], [8.265, 0.832, 7.545], [0.584, 10.373, 10.682], [6.04, 1.762, 9.521], [3.917, 5.516, 9.432], [6.435, 10.212, 5.995], [4.238, 3.925, 7.203], [3.326, 5.944, 13.565], [4.31, 6.599, 7.083], [0.574, 9.12, 9.594], [3.308, 7.849, 6.793], [2.727, 2.926, 13.486], [1.132, 7.848, 8.848], [10.046, 0.89, 9.639], [7.058, 3.302, 5.683], [8.459, 9.238, 11.016], [2.92, 5.843, 11.941], [5.545, 3.432, 5.066], [0.199, 7.421, 7.579], [9.168, 7.636, 16.628], [7.236, 0.315, 20.086], [8.845, 10.453, 16.46], [4.343, 3.762, 22.413], [0.461, 3.764, 23.887], [6.091, 9.085, 19.75], [3.27, 7.0, 18.566], [5.759, 5.516, 21.93], [3.229, 5.511, 22.125], [2.903, 0.26, 23.936], [2.01, 0.395, 20.044], [7.007, 2.011, 23.513], [0.763, 5.409, 19.827], [8.48, 5.512, 22.125], [7.008, 9.01, 23.514], [9.714, 3.588, 16.473], [2.147, 5.262, 18.178], [9.921, 7.332, 20.18], [8.152, 7.26, 23.937], [5.712, 3.764, 23.885], [5.756, 2.014, 21.928], [8.632, 7.114, 18.557], [1.758, 9.009, 23.515], [10.035, 5.539, 18.25], [1.925, 7.053, 20.063], [1.758, 5.51, 23.516], [4.344, 7.262, 22.414], [10.095, 1.843, 18.324], [1.982, 3.73, 20.17], [1.758, 2.011, 23.513], [0.462, 0.264, 23.887], [7.187, 3.728, 19.94], [9.595, 3.762, 22.413], [9.594, 7.263, 22.414], [0.461, 7.266, 23.889], [0.507, 2.015, 21.93], [2.846, 8.96, 18.905], [9.974, 0.164, 20.294], [8.786, 3.739, 18.31], [6.09, 5.472, 19.76], [3.23, 9.01, 22.125], [2.209, 2.18, 18.109], [0.867, 2.019, 19.852], [8.153, 0.26, 23.936], [5.195, 9.735, 18.05], [8.759, 0.253, 18.659], [7.521, 5.429, 18.158], [2.902, 7.258, 23.938], [3.229, 2.013, 22.124], [7.121, 7.197, 19.981], [8.48, 9.012, 22.125], [3.51, 0.348, 18.527], [2.904, 3.761, 23.939], [6.882, 2.042, 14.381], [9.593, 0.262, 22.412], [4.656, 3.728, 20.3], [6.122, 2.021, 19.819], [4.67, 0.326, 20.304], [4.343, 0.262, 22.412], [5.711, 0.266, 23.886], [0.509, 5.516, 21.931], [8.48, 2.013, 22.123], [5.711, 7.265, 23.889], [1.086, 9.02, 19.961], [0.508, 9.015, 21.929], [4.662, 5.42, 18.288], [6.109, 9.858, 14.671], [7.008, 5.51, 23.515], [5.758, 9.015, 21.93], [4.649, 7.318, 20.126], [9.889, 3.74, 20.15], [8.154, 3.76, 23.938], [3.435, 3.724, 18.702], [0.561, 1.667, 16.094], [2.03, 7.593, 16.933], [9.9, 5.99, 14.07], [4.844, 6.42, 13.717], [6.458, 8.05, 13.456], [8.786, 3.66, 13.119], [9.842, 9.945, 11.691], [6.408, 0.949, 16.166], [5.648, 0.878, 12.908], [4.792, 2.105, 18.214], [2.345, 10.397, 16.778], [0.123, 7.748, 12.986], [6.942, 6.834, 9.276], [0.557, 5.65, 15.852], [7.798, 8.993, 18.469], [7.579, 1.934, 18.16], [1.25, 2.624, 14.137], [2.098, 6.78, 14.21]]}, "structure_after_r2SCAN": {"cell_angstrom": [10.5, 10.5, 29.0], "elements": "O Si Si O O Si Si O O Si O O Si O O O O O Si O O O O O O O O O Si O O Si O O O Si Si O O O Si O O O Si O O Si O O Si Si Si O Si O O O O Si O O Si Si Si O Si Si O O O O O O Hf O Hf Hf O O O O Hf Hf O Hf O O O O O O Hf Hf O O Hf Hf O O Hf O O Hf Hf O O O O Hf Hf O O Hf O O Hf O O O O O Hf O O Hf O Hf O Hf O O O O Hf O O O Hf O O O O Hf La O O O La Rb O La La O O La Rb La O O O O", "tags": "011101000001011010001111010101010000000011110111101000111001010111011001112211222121221112221211221122122221111211211122121212111222221211221121111111111111111111", "positions_angstrom": [[0.079, 10.281, 7.414], [2.269, 8.792, 16.609], [3.566, 9.207, 11.529], [3.331, 4.416, 14.002], [1.404, 2.57, 7.21], [6.9, 2.949, 8.85], [5.028, 10.358, 6.778], [2.867, 2.865, 5.1], [10.083, 4.404, 7.433], [9.795, 4.608, 5.822], [2.537, 8.238, 8.182], [7.572, 4.032, 9.682], [1.362, 2.436, 5.588], [7.147, 9.947, 11.7], [3.473, 1.842, 9.283], [9.0, 10.304, 5.254], [8.512, 7.742, 11.445], [5.268, 10.115, 8.357], [1.043, 3.939, 8.009], [8.203, 4.44, 5.471], [8.464, 9.447, 9.33], [3.883, 7.896, 10.549], [3.005, 3.048, 11.71], [1.516, 1.2, 10.968], [4.459, 1.349, 6.474], [9.248, 8.615, 14.277], [0.972, 0.906, 5.198], [4.401, 9.12, 12.86], [0.024, 10.211, 5.776], [3.559, 1.777, 14.037], [4.045, 9.175, 6.245], [2.337, 2.426, 10.369], [6.815, 3.069, 7.254], [0.403, 8.743, 5.255], [2.076, 5.134, 7.615], [9.358, 0.05, 8.466], [3.682, 5.298, 7.837], [0.218, 3.483, 5.061], [10.279, 6.094, 5.372], [7.656, 1.917, 5.135], [3.113, 6.478, 10.449], [1.54, 6.691, 9.933], [1.223, 8.993, 17.929], [1.391, 3.525, 9.553], [0.621, 7.326, 5.995], [1.947, 9.4, 11.575], [1.203, 9.048, 15.336], [4.72, 0.782, 9.446], [4.333, 10.492, 10.767], [2.228, 7.192, 5.784], [10.064, 8.79, 15.647], [4.264, 2.882, 5.946], [7.805, 0.562, 6.0], [8.265, 0.832, 7.545], [0.613, 10.381, 10.683], [6.03, 1.788, 9.505], [3.964, 5.522, 9.401], [6.435, 10.212, 5.995], [4.238, 3.925, 7.203], [3.532, 5.949, 13.406], [4.31, 6.599, 7.083], [0.56, 9.11, 9.592], [3.308, 7.849, 6.793], [2.761, 3.002, 13.38], [1.136, 7.852, 8.85], [10.088, 0.896, 9.61], [7.058, 3.302, 5.683], [8.455, 9.312, 11.039], [3.041, 5.743, 11.826], [5.545, 3.432, 5.066], [0.199, 7.421, 7.579], [10.066, 7.368, 16.453], [8.222, 0.036, 19.938], [9.694, 10.237, 16.356], [5.38, 3.481, 22.212], [1.498, 3.484, 23.686], [7.06, 8.81, 19.552], [4.22, 6.719, 18.289], [6.796, 5.236, 21.729], [4.266, 5.231, 21.924], [3.94, -0.02, 23.734], [3.012, 0.122, 19.818], [8.044, 1.73, 23.312], [1.765, 5.128, 19.608], [9.517, 5.231, 21.924], [8.045, 8.73, 23.312], [10.419, 3.293, 16.32], [3.106, 4.974, 17.966], [10.937, 7.05, 20.001], [9.189, 6.979, 23.736], [6.749, 3.484, 23.684], [6.793, 1.734, 21.726], [9.613, 6.854, 18.428], [2.795, 8.728, 23.314], [10.978, 5.254, 18.065], [2.928, 6.769, 19.825], [2.795, 5.23, 23.314], [5.382, 6.981, 22.213], [11.083, 1.554, 18.11], [2.987, 3.45, 19.965], [2.795, 1.73, 23.312], [1.499, -0.016, 23.685], [8.159, 3.475, 19.768], [10.632, 3.481, 22.212], [10.631, 6.982, 22.212], [1.498, 6.985, 23.688], [1.544, 1.735, 21.728], [3.853, 8.677, 18.696], [11.0, -0.104, 20.106], [9.698, 3.478, 18.206], [7.048, 5.23, 19.553], [4.267, 8.73, 21.924], [3.185, 1.91, 17.882], [1.865, 1.745, 19.64], [9.19, -0.02, 23.735], [6.195, 9.49, 17.82], [9.73, -0.012, 18.534], [8.473, 5.192, 17.99], [3.94, 6.978, 23.736], [4.266, 1.733, 21.923], [8.128, 6.928, 19.839], [9.516, 8.732, 21.924], [4.458, 0.061, 18.298], [3.941, 3.48, 23.738], [7.013, 1.931, 14.373], [10.63, -0.018, 22.211], [5.65, 3.451, 20.084], [7.092, 1.745, 19.635], [5.661, 0.04, 20.084], [5.38, -0.018, 22.211], [6.748, -0.015, 23.685], [1.546, 5.235, 21.73], [9.517, 1.732, 21.922], [6.748, 6.984, 23.687], [2.099, 8.734, 19.755], [1.545, 8.734, 21.728], [5.63, 5.147, 18.057], [6.317, 9.768, 14.646], [8.045, 5.23, 23.314], [6.795, 8.734, 21.729], [5.65, 7.04, 19.879], [10.899, 3.447, 19.969], [9.191, 3.48, 23.736], [4.413, 3.456, 18.486], [1.513, 1.444, 15.887], [2.958, 7.336, 16.685], [10.196, 5.759, 13.811], [5.063, 6.374, 13.49], [6.67, 8.017, 13.424], [9.069, 3.331, 13.1], [9.873, 9.955, 11.674], [7.322, 0.66, 16.112], [5.571, 0.837, 13.131], [5.775, 1.807, 17.996], [3.219, 10.111, 16.571], [0.272, 7.533, 12.774], [6.995, 6.76, 9.336], [1.009, 5.306, 15.534], [8.77, 8.724, 18.314], [8.542, 1.664, 18.046], [1.258, 2.894, 13.948], [2.311, 6.808, 13.994]]}, "run_times": ["melt and quench of 2 cells with the learned potential PET-MAD, 64 runs (162 atoms): 1,971 to 5,144 s each on 4 vCPUs (AMD EPYC, Intel Xeon).", "r²SCAN relaxation, 126 runs (162 atoms): 99 to 1,410 s each on 16 vCPUs (AMD EPYC, Intel Xeon).", "HSE06 single point, 4 runs (162 atoms): 381 to 1,614 s each on 16 vCPUs (AMD EPYC, Intel Xeon)."]}